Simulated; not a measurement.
{"formula": "ScF3", "space_group": "Pm-3m", "property": "the electronic and static permittivities, Born charges and optical vibrations at Γ", "method": {"name": "the dielectric response, starting from the crystal as relaxed in revPBE+D3", "program": "our DFT code", "run_in": "revPBE+D3", "as_run": ["Our DFT code calculated the response to a field and the vibrations at Γ by perturbation theory in revPBE+D3, for the relaxed crystal."], "by_quantity": ["birefringence: revPBE+D3, of the electrons alone, at long wavelengths; in size", "refractive index: revPBE+D3, of the electrons alone, at long wavelengths"], "in_general": "Perturbation theory gives the electronic permittivity and, except in most magnets, the Born charges. Where it can't take the ground state's functional, another stands in. Harmonic vibrations give the ions' part. Against measurements, r²SCAN's electronic permittivity was typically 5% off (HSE06's 2%), at worst 31% high or 66% low, and the top frequency 3%. Across 120 crystals, r²SCAN's static permittivity was typically 4% off below 20, and 21% above. Our DFT code gives the electrons' response and force constants. A repeat uses VASP. Our own scripts take slopes where runs give only forces or Berry phases, impose symmetry and sum rules, find the modes, and apply Gonze and Lee's formulas."}, "notes": ["Our DFT code calculated the response to a field and the vibrations at Γ by perturbation theory in revPBE+D3, for the relaxed crystal."], "structure": {"cell": {"a": 4.068}, "sites": [["Sc", "1a", 0, 0, 0], ["F", "3d", 0.5, 0, 0]], "relaxed_in": "revPBE+D3", "starting_structure": "a measured one from the Crystallography Open Database"}, "values": {"electronic_permittivity": 2.22, "static_permittivity": 9.0, "refractive_index": 1.489, "birefringence": 0, "lowest_optical_vibration_at_Γ_in_cm⁻¹": 130, "highest_vibration_at_Γ_without_the_longitudinal_shift_in_cm⁻¹": 421, "highest_vibration_at_Γ_with_the_longitudinal_shift_in_cm⁻¹": 639}, "notes_on_the_results": {"notes": ["Electronic permittivity ε∞, with the ions held: 2.22. Well below the gap and above the vibrations, the mean gives a refractive index of 1.489.", "Born charges in e, as means over directions: Sc +4.00, F −1.33 (principal values −2.70, −0.65 and −0.65).", "Static permittivity, with the ions free and the cell held: 9.02. Of the 6.80 that the ions add to the mean, 4.50 comes from the vibration at 191 cm⁻¹ (kinetic energy 60% F and 40% Sc) and 2.30 from that at 421 cm⁻¹ (84% F and 16% Sc). The polar vibrations' mean frequency, weighted by what each adds and taken over inverse squares, is 223 cm⁻¹.", "Optical vibrations at Γ, without the longitudinal shift, in cm⁻¹: 130 (×3), 191* (×3), 421* (×3). Those marked * are infrared-active. The lowest one's kinetic energy is 100% F, and the highest one's 84% F and 16% Sc. With the field that a long polar wave brings, the highest frequency in any direction is 639 cm⁻¹, and that vibration's kinetic energy is 64% F and 36% Sc."]}, "run_times": {"this_calculation": ["Our DFT code, revPBE+D3 DFPT Γ-point phonons, permittivity and Born charges with their ground state (4 atoms, 128 k-points): 10 s on 4 vCPUs (Intel Xeon)."]}}